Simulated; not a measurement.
{"material": "amorphous SiO₂/largely crystalline HfO₂ with an oxide layer of 75% La and 25% Sm", "family": "dipole layers between amorphous silica and largely crystalline hafnia", "design": {"dopant": "La", "codopant": "Sm", "share": 25}, "added_cations_1e14_per_cm2": {"La": 5.44, "Sm": 1.81}, "method": "Learned potentials made this structure. NEP89 quenched the two films, and PET-MAD relaxed them, and then, with every mass set to 25 u, melted the middle of the stack at 5000 K, held it at 3200 K for 4.5 ps, cooled it to 1400 K in 9 ps and then to 100 K, and relaxed it. r²SCAN in our DFT code at 500 eV (PAW, Γ point, dipole correction) then relaxed it for up to 12 steps, towards 0.12 eV/Å. Atoms tagged 0 stayed where the potentials put them, and those tagged 2 moved as one body. The undoped stacks' and crystalline oxides' values were calculated beforehand in our DFT code, with the same PAW files. A threshold shift is the vacuum step of a blank, which is the same stack with a layer of HfO₂, less this stack's. The learned potential is poor for open 4f shells, so it melted Y in place of Sm, and only the DFT relaxation tells the two apart. There Sm is trivalent, with its 4f electrons held in the core, so their levels are left out of the gap.", "check_against_measurements": "This method missed its check: for six elements, differences between mean shifts were 0.32 V off, where 0.25 was allowed and predicting no change gives 0.44. That supports a large change's direction, and not its size. The other quantities are unchecked. No measured shift was compared for Sm.", "limits": "There is no silicon channel, gate metal or fixed charge, and the layer was put at the interface by hand. The potentials have no explicit long-range electrostatics. PET-MAD's energies favour large dipoles more than r²SCAN's do, so it probably exaggerates differences between layers. The slab's free faces can set its gap. The melt's height is fixed by an assumed volume for each oxide, which the added thickness mostly repeats.", "note": "This is one small glass. Its step scatters from glass to glass by 0.6 to 1.2 V, depending on the layer, so only the mean of many is a prediction. A state's shares are as our DFT code divides it among the atoms, and another division would give other shares.", "caution": "Some of these results are doubtful; see the notes after them.", "zero_of_the_shifts": "The blank only adds HfO₂ to HfO₂, which should shift nothing, yet its vacuum step lies 0.26 ± 0.05 V from that of the stack with no layer, for an unknown cause. So the zero of these shifts is unsure by about that much, and those from the blank were mostly more negative than the measured ones.", "threshold_shift_of_all_cells_V": {"mean": -0.629, "standard_error": 0.072, "cells": 127, "mean_from_the_stack_with_no_layer": -0.373}, "r2SCAN": {"vacuum_step_hafnia_less_silica_eV": -1.972, "slab_gap_eV": 3.945, "highest_filled_state_shares": {"O": 0.92, "Si": 0.08, "Hf": 0.0, "La": 0.0, "Sm": 0.0}, "lowest_empty_state_shares": {"O": 0.39, "Si": 0.0, "Hf": 0.6, "La": 0.0, "Sm": 0.0}, "threshold_shift_V": 1.205, "largest_force_left_eV_per_angstrom": 0.078, "dopants": {"La": {"effective_coordination_number": 5.47, "oxygen_bond_angstrom": 2.408, "share_of_its_oxygens_on_Si": 0.31, "share_of_its_oxygens_on_Hf": 0.73}, "Sm": {"effective_coordination_number": 6.38, "oxygen_bond_angstrom": 2.363, "share_of_its_oxygens_on_Si": 0.17, "share_of_its_oxygens_on_Hf": 0.83}}, "Si_O_Si_bridges": 42, "oxygens_on_one_Si": 11, "O_O_bonds": 0}, "structure_from_the_learned_potentials": {"cell_angstrom": [10.5, 10.5, 30.0], "elements": "O Si Si O O Si Si O O Si O O O O O O Si Si O O O O O Si O O O O O Si O O Si Si Si O O O O O Si O Si O O Si O Si O O O O O O Si Si Si O Si O Si O O O O O Si Si Si O O O O O Hf O O O O O Hf O Hf O Hf O O O O Hf O O O O O Hf O Hf Hf O Hf O O Hf Hf O O O O Hf O O Hf O O Hf Hf O Hf Hf O Hf Hf O O O Hf O O O O Hf O Hf O O Hf Hf O O O O O O La La Sm O La La Sm O O O La O O O O O La O O O", "tags": "10001001011011011111001100001111101001110010110010011001110010110010011122221221212122121122222112222121121211221221121211111121211221122211111111111111111111111111", "positions_angstrom": [[2.025, 4.665, 10.301], [0.858, 0.258, 6.794], [0.683, 7.931, 6.446], [0.767, 7.976, 8.077], [7.315, 10.445, 14.239], [5.648, 7.048, 6.701], [1.409, 3.101, 6.859], [9.298, 6.105, 14.42], [6.904, 7.275, 5.649], [4.93, 1.679, 15.836], [1.456, 7.15, 12.294], [8.52, 2.298, 8.322], [4.82, 0.883, 14.441], [5.632, 10.465, 12.134], [2.857, 6.079, 8.166], [3.226, 2.258, 10.291], [3.695, 8.333, 13.974], [5.812, 10.296, 13.737], [9.034, 7.66, 11.559], [2.032, 8.783, 10.258], [10.346, 3.455, 6.601], [1.143, 9.414, 5.912], [4.077, 1.002, 17.074], [9.399, 9.28, 11.409], [4.306, 6.373, 6.045], [8.108, 4.556, 7.1], [7.948, 8.412, 7.733], [8.141, 2.042, 5.849], [8.092, 10.22, 11.416], [7.647, 2.594, 9.657], [9.985, 5.109, 10.996], [0.682, 2.678, 11.126], [8.582, 4.87, 13.733], [8.178, 8.204, 6.113], [6.622, 0.026, 10.87], [1.36, 10.481, 8.317], [1.685, 6.778, 5.919], [4.79, 1.984, 7.952], [6.281, 9.438, 9.726], [3.717, 8.396, 12.367], [8.206, 0.493, 6.402], [6.148, 6.028, 7.849], [9.879, 3.589, 11.531], [6.993, 0.261, 7.497], [3.68, 6.91, 14.813], [2.614, 7.735, 11.371], [1.627, 2.932, 8.446], [8.802, 3.104, 6.925], [10.025, 9.48, 9.939], [5.395, 8.51, 7.43], [6.852, 3.969, 9.351], [8.639, 2.777, 10.915], [3.587, 6.679, 10.579], [9.749, 0.4, 6.916], [2.838, 5.842, 6.572], [4.296, 2.757, 9.15], [8.702, 6.132, 11.081], [6.457, 1.516, 16.446], [6.639, 9.308, 8.166], [1.596, 1.596, 6.226], [1.834, 3.088, 10.053], [2.412, 4.269, 6.287], [7.858, 5.43, 12.323], [6.564, 1.511, 10.186], [9.667, 7.594, 5.923], [8.064, 9.692, 5.408], [3.238, 5.483, 9.601], [0.899, 9.18, 9.168], [7.376, 5.182, 8.418], [8.127, 6.116, 9.556], [4.408, 3.16, 15.747], [4.382, 4.354, 9.354], [4.663, 6.546, 22.781], [4.333, 8.296, 24.592], [3.184, 10.046, 24.166], [7.142, 4.796, 24.546], [5.788, 6.668, 18.93], [9.586, 8.299, 24.589], [7.185, 10.049, 22.586], [1.243, 1.5, 16.284], [0.521, 1.296, 23.06], [3.274, 5.021, 20.338], [5.778, 4.795, 23.067], [8.976, 3.538, 17.898], [3.188, 3.046, 24.164], [1.89, 4.801, 24.542], [0.999, 3.303, 18.749], [7.19, 6.54, 22.584], [3.697, 2.825, 19.142], [7.452, 3.34, 16.641], [4.661, 3.046, 22.773], [4.659, 10.049, 22.781], [9.912, 6.55, 22.776], [1.888, 1.296, 24.532], [9.585, 4.801, 24.592], [1.863, 9.914, 20.41], [0.751, 8.285, 20.981], [8.441, 6.546, 24.169], [5.776, 1.298, 23.071], [9.583, 1.292, 24.588], [8.439, 3.047, 24.174], [1.606, 4.838, 15.841], [1.935, 3.05, 22.58], [2.115, 3.218, 20.434], [7.997, 10.316, 16.174], [7.191, 3.047, 22.588], [8.547, 6.154, 18.512], [9.911, 3.05, 22.784], [1.248, 1.336, 20.849], [5.069, 1.23, 18.994], [9.905, 10.046, 22.771], [7.144, 8.296, 24.538], [9.932, 4.824, 19.132], [1.935, 10.043, 22.579], [1.94, 6.546, 22.579], [7.435, 3.06, 20.532], [7.386, 6.558, 20.332], [4.33, 1.301, 24.592], [4.982, 4.665, 18.974], [3.187, 6.545, 24.167], [9.838, 9.802, 15.505], [2.521, 6.407, 16.428], [1.908, 6.528, 20.477], [3.114, 8.071, 20.146], [0.73, 4.738, 20.93], [6.239, 4.822, 17.193], [0.526, 4.8, 23.065], [3.578, 5.246, 17.649], [1.892, 8.298, 24.536], [7.613, 4.143, 14.804], [8.649, 8.052, 20.178], [8.439, 10.046, 24.168], [7.141, 1.3, 24.547], [4.834, 8.499, 19.241], [6.029, 8.238, 20.925], [4.332, 4.792, 24.587], [0.525, 8.3, 23.061], [5.773, 8.297, 23.068], [1.105, 7.792, 16.443], [7.612, 8.368, 16.53], [6.004, 4.75, 20.815], [6.024, 1.409, 20.875], [0.819, 6.309, 18.79], [6.319, 2.937, 18.787], [7.895, 10.135, 20.358], [5.977, 6.893, 16.282], [10.135, 1.54, 18.076], [9.642, 3.631, 13.16], [9.72, 8.081, 17.962], [0.216, 7.84, 14.054], [2.536, 3.249, 16.902], [2.473, 9.244, 14.506], [8.572, 4.769, 20.632], [10.27, 9.762, 12.667], [10.381, 1.191, 14.355], [5.231, 8.865, 14.328], [8.872, 1.819, 20.083], [8.95, 1.759, 16.026], [0.912, 10.038, 18.653], [8.746, 10.344, 18.08], [2.359, 9.88, 16.748], [4.049, 8.1, 17.356], [6.075, 10.019, 18.698], [3.66, 10.429, 19.614]]}, "structure_after_r2SCAN": {"cell_angstrom": [10.5, 10.5, 30.0], "elements": "O Si Si O O Si Si O O Si O O O O O O Si Si O O O O O Si O O O O O Si O O Si Si Si O O O O O Si O Si O O Si O Si O O O O O O Si Si Si O Si O Si O O O O O Si Si Si O O O O O Hf O O O O O Hf O Hf O Hf O O O O Hf O O O O O Hf O Hf Hf O Hf O O Hf Hf O O O O Hf O O Hf O O Hf Hf O Hf Hf O Hf Hf O O O Hf O O O O Hf O Hf O O Hf Hf O O O O O O La La Sm O La La Sm O O O La O O O O O La O O O", "tags": "10001001011011011111001100001111101001110010110010011001110010110010011122221221212122121122222112222121121211221221121211111121211221122211111111111111111111111111", "positions_angstrom": [[2.091, 4.645, 10.316], [0.858, 0.258, 6.794], [0.683, 7.931, 6.446], [0.767, 7.976, 8.077], [7.318, 10.64, 14.196], [5.648, 7.048, 6.701], [1.409, 3.101, 6.859], [9.389, 6.19, 14.314], [6.904, 7.275, 5.649], [5.084, 1.998, 15.691], [1.545, 7.143, 12.278], [8.52, 2.298, 8.322], [4.856, 1.093, 14.379], [5.609, 10.559, 12.096], [2.857, 6.079, 8.166], [3.272, 2.239, 10.249], [3.68, 8.528, 13.896], [5.822, 10.471, 13.694], [9.111, 7.674, 11.495], [2.038, 8.777, 10.244], [10.346, 3.455, 6.601], [1.143, 9.414, 5.912], [4.201, 1.42, 16.962], [9.406, 9.299, 11.366], [4.306, 6.373, 6.045], [8.108, 4.556, 7.1], [7.948, 8.412, 7.733], [8.141, 2.042, 5.849], [8.065, 10.184, 11.411], [7.668, 2.611, 9.658], [10.044, 5.124, 10.883], [0.721, 2.676, 11.11], [8.662, 4.958, 13.64], [8.178, 8.204, 6.113], [6.616, 0.041, 10.846], [1.36, 10.481, 8.317], [1.685, 6.778, 5.919], [4.837, 1.981, 7.901], [6.262, 9.444, 9.72], [3.796, 8.414, 12.299], [8.206, 0.493, 6.402], [6.148, 6.028, 7.849], [9.934, 3.625, 11.47], [6.993, 0.261, 7.497], [3.581, 7.21, 14.865], [2.677, 7.736, 11.33], [1.627, 2.932, 8.446], [8.802, 3.104, 6.925], [10.017, 9.527, 9.898], [5.395, 8.51, 7.43], [6.852, 3.969, 9.351], [8.677, 2.806, 10.901], [3.648, 6.679, 10.542], [9.749, 0.4, 6.916], [2.838, 5.842, 6.572], [4.326, 2.745, 9.097], [8.771, 6.159, 11.001], [6.57, 1.781, 16.354], [6.639, 9.308, 8.166], [1.596, 1.596, 6.226], [1.882, 3.075, 10.042], [2.412, 4.269, 6.287], [7.926, 5.462, 12.232], [6.597, 1.521, 10.173], [9.667, 7.594, 5.923], [8.064, 9.692, 5.408], [3.272, 5.473, 9.585], [0.899, 9.18, 9.168], [7.376, 5.182, 8.418], [8.155, 6.136, 9.502], [4.639, 3.493, 15.49], [4.401, 4.341, 9.3], [4.938, 6.858, 22.638], [4.608, 8.607, 24.449], [3.459, 10.358, 24.023], [7.417, 5.108, 24.402], [6.007, 6.971, 18.812], [9.861, 8.61, 24.446], [7.459, 10.361, 22.443], [1.395, 1.728, 16.047], [0.796, 1.608, 22.916], [3.532, 5.359, 20.18], [6.052, 5.107, 22.924], [9.207, 3.856, 17.782], [3.462, 3.357, 24.02], [2.164, 5.113, 24.399], [1.255, 3.62, 18.627], [7.465, 6.852, 22.441], [3.956, 3.145, 19.049], [7.652, 3.573, 16.558], [4.935, 3.358, 22.63], [4.934, 10.36, 22.638], [10.186, 6.861, 22.633], [2.163, 1.608, 24.389], [9.86, 5.113, 24.449], [2.124, 10.225, 20.265], [1.009, 8.588, 20.828], [8.715, 6.858, 24.026], [6.05, 1.61, 22.928], [9.858, 1.604, 24.444], [8.714, 3.359, 24.031], [1.59, 5.249, 15.897], [2.21, 3.362, 22.436], [2.367, 3.544, 20.289], [8.009, 10.533, 16.125], [7.466, 3.358, 22.445], [8.833, 6.465, 18.387], [10.186, 3.362, 22.641], [1.514, 1.65, 20.702], [5.3, 1.546, 18.847], [10.18, 10.358, 22.628], [7.419, 8.607, 24.395], [10.207, 5.142, 18.961], [2.21, 10.355, 22.436], [2.214, 6.857, 22.436], [7.701, 3.359, 20.391], [7.651, 6.856, 20.186], [4.604, 1.612, 24.449], [5.237, 4.962, 18.848], [3.462, 6.857, 24.024], [9.814, 9.965, 15.411], [2.509, 6.741, 16.622], [2.19, 6.866, 20.352], [3.424, 8.403, 20.176], [0.991, 5.094, 20.773], [6.484, 5.108, 17.092], [0.801, 5.112, 22.922], [3.872, 5.532, 17.473], [2.167, 8.61, 24.393], [7.673, 4.256, 14.689], [8.908, 8.34, 20.08], [8.713, 10.357, 24.025], [7.416, 1.612, 24.404], [5.068, 8.812, 19.134], [6.306, 8.555, 20.784], [4.606, 5.104, 24.444], [0.8, 8.611, 22.918], [6.048, 8.609, 22.924], [1.211, 8.218, 16.311], [7.585, 8.612, 16.47], [6.277, 5.05, 20.682], [6.265, 1.721, 20.728], [1.216, 6.622, 18.554], [6.588, 3.218, 18.643], [8.089, 10.416, 20.218], [5.962, 7.101, 16.146], [10.358, 1.788, 17.923], [9.724, 3.714, 13.099], [9.897, 8.422, 17.796], [0.321, 7.925, 14.006], [2.718, 3.548, 16.688], [2.487, 9.55, 14.277], [8.848, 5.057, 20.468], [10.299, 9.804, 12.595], [10.444, 1.269, 14.202], [5.207, 9.066, 14.301], [9.106, 2.079, 19.998], [9.052, 1.967, 15.944], [1.193, 10.306, 18.495], [8.916, 10.573, 17.98], [2.595, 10.188, 16.534], [4.124, 8.385, 17.351], [6.285, 10.333, 18.508], [3.917, 10.736, 19.489]]}, "notes_on_the_results": {"known_limit": "Where our DFT code holds a lanthanide's 4f shell in the core, it uses pslibrary's PAW files with an added f projector. That projector was set by agreement with VASP, so a repeat in VASP isn't wholly independent. "}, "run_times": ["melt and quench of 2 cells with the learned potential PET-MAD, 64 runs (164 atoms): 2,258 to 6,462 s each on 4 vCPUs (AMD EPYC, Intel Xeon).", "r²SCAN relaxation in our DFT code, 128 runs (164 atoms): 135 to 974 s each on 16 vCPUs (AMD EPYC, Intel Xeon).", "HSE06 single point in our DFT code, 4 runs (164 atoms): 419 to 680 s each on 16 vCPUs (AMD EPYC, Intel Xeon)."]}